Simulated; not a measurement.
{"formula": "InAlO3", "space_group": "Pnma", "property": "lattice thermal conductivity", "of": {"temperature_K": 300}, "method": {"name": "the phonons' Boltzmann equation with three-phonon, four-phonon and isotope scattering, and wave-like tunnelling between branches, on forces from r²SCAN", "program": "The DFT code, phono3py 4.13 and FourPhonon 1.3, with our own scripts for the force constants", "known_error": "In our test of r²SCAN near 300 K on 44 crystals that are bonded in three dimensions, it lay typically 13% above single crystals' measured values and 50% above polycrystals', and one in ten was off by a factor of 2."}, "notes": ["The crystal is taken as perfectly ordered, and any mixing of its elements on one kind of site, as in a solid solution, would usually lower the conductivity, and greatly if their masses differ widely.", "The conductivity is a mean over directions, for the perfect lattice as it is at 0 K, whether or not that survives to this temperature.", "The force constants were fitted to the forces in 70 randomly displaced supercells, with Born charges found by perturbation theory with r²SCAN.", "The strongest bonds set the cubic forces' share, which says little of a loosely held atom.", "The carriers' medians are weighted by the heat that each mode carries, and that of the free path needn't be the product of the other two. These medians follow whichever modes still carry the heat, so more scattering can raise them.", "Branches are counted from the lowest at each wavevector.", "The phonons' mesh has 315 wavevectors, and a listed mode's share of the heat is that of all its equivalent wavevectors together. The modes nearest Γ also stand for the longer waves that the mesh misses, so their shares, and those of the lowest frequencies, depend on the mesh.", "Tunnelling between branches is in the conductivity, and is left out of the shares of the heat and of the medians.", "The grains' walls are taken to scatter every phonon. The values by axis within one grain have the bulk crystal's tunnelling.", "An element's sites are numbered in the order in which the structure lists them.", "Wavevectors q are in the reciprocal axes of the conventional cell.", "The remaining notes are on the crystal's structure and ground state.", "The gap in r²SCAN is typically 20 to 30% too narrow, by our tests."], "caution": "The crystal's structure or ground state is in some doubt; see the notes after the results.", "structure": {"cell": {"a": 5.243, "b": 7.387, "c": 5.054}, "sites": [["In", "4c", 0.0562, 0.25, 0.4817], ["Al", "4a", 0, 0, 0], ["O", "4c", 0.4557, 0.25, 0.6113], ["O", "8d", 0.2006, 0.5587, 0.6973]], "relaxed_in": "r²SCAN", "starting_structure": "a calculated one from the Open Quantum Materials Database"}, "values": {"conductivity_W_per_m_K": 6.9, "conductivity_by_axis_W_per_m_K": {"a": 7.0, "b": 6.6, "c": 7.2}, "isotopically_pure_conductivity_W_per_m_K": 7.0, "conductivity_in_100_nm_grains_W_per_m_K": 4.5, "conductivity_by_axis_within_one_100_nm_grain_W_per_m_K": {"a": 4.5, "b": 4.4, "c": 4.6}, "frequency_below_which_heat_is_carried_in_100_nm_grains_cm-1": {"50%": 89, "90%": 399}, "percent_of_heat_by_the_lowest_three_branches_in_100_nm_grains": 61, "lattice_thermal_diffusivity_mm2_per_s": 2.3, "isochoric_heat_capacity_MJ_per_m3_K": 3.07, "heat_carriers": {"median_free_path_nm": 61, "median_speed_km_per_s": 3.7, "median_lifetime_ps": 12, "percent_of_heat_capacity_that_carries_half_the_heat": 0.42}, "frequency_below_which_heat_is_carried_cm-1": {"50%": 74, "90%": 313}, "percent_of_heat_by_frequency_cm-1": {"0 to 50": 20, "50 to 100": 52, "100 to 150": 7, "150 to 200": 5, "200 to 250": 2, "250 to 300": 2, "300 to 350": 3, "350 to 400": 2, "400 to 450": 2, "over 450": 4}, "percent_of_heat_by_branch": {"1": 23, "2": 27, "3": 25, "4": 1, "5": 1, "6": 1, "7 to 60": 22}, "modes_that_carry_the_most_heat": [{"branch": 3, "at": "q = (1/7, 0, 0)", "equivalent_wavevectors": 2, "frequency_cm-1": 72, "speed_km_per_s": 7.2, "lifetime_ps": 29, "percent_of_heat": 6.3}, {"branch": 3, "at": "q = (0, 0, 1/9)", "equivalent_wavevectors": 2, "frequency_cm-1": 58, "speed_km_per_s": 7.6, "lifetime_ps": 27, "percent_of_heat": 4.8}, {"branch": 1, "at": "q = (0, 1/5, 0)", "equivalent_wavevectors": 2, "frequency_cm-1": 39, "speed_km_per_s": 4.2, "lifetime_ps": 59, "percent_of_heat": 4.4}, {"branch": 2, "at": "q = (0, 0, 1/9)", "equivalent_wavevectors": 2, "frequency_cm-1": 31, "speed_km_per_s": 4.1, "lifetime_ps": 76, "percent_of_heat": 4.0}, {"branch": 3, "at": "q = (0, 1/5, 1/9)", "equivalent_wavevectors": 4, "frequency_cm-1": 83, "speed_km_per_s": 6.3, "lifetime_ps": 14, "percent_of_heat": 3.7}, {"branch": 3, "at": "q = (1/7, 0, 1/9)", "equivalent_wavevectors": 4, "frequency_cm-1": 87, "speed_km_per_s": 6.8, "lifetime_ps": 12, "percent_of_heat": 3.5}, {"branch": 2, "at": "q = (1/7, 1/5, 1/9)", "equivalent_wavevectors": 8, "frequency_cm-1": 64, "speed_km_per_s": 3.9, "lifetime_ps": 16, "percent_of_heat": 2.8}, {"branch": 2, "at": "q = (1/7, 0, 1/9)", "equivalent_wavevectors": 4, "frequency_cm-1": 52, "speed_km_per_s": 4.2, "lifetime_ps": 24, "percent_of_heat": 2.8}], "heat_capacity_weighted_anharmonic_linewidth_percent_of_frequency": 2.0, "cubic_forces_at_classical_thermal_displacements_percent_of_harmonic": 12, "four_phonon_percent_of_heat_carrying_phonons_scattering": 8, "tunnelling_percent_of_conductivity": 8}, "ground_state": {"method": "r²SCAN", "program": "dft", "energy_above_hull_meV_per_atom": 47, "magnetic_order": "none"}, "notes_on_the_results": {"notes": ["The conductivity would be 8% higher without four-phonon scattering, and unchanged in the relaxation-time approximation.", "Our own correction for the longest sound waves, which phono3py's mesh samples poorly, gives 18% of the conductivity.", "Tunnelling isn't calculated again for the mean values without four-phonon scattering, with one isotope of each element and in grains, but is held at 0.55 W/(m K).", "By the fitted force constants, the lowest optical mode at Γ is 101 cm⁻¹, moving the atoms mostly along b, with 87% of its kinetic energy on In and 10% on O (10% on O2); and the lowest mode of the waves that double the cell, at q = (0, 1/2, 0), is 89 cm⁻¹, with 73% of its kinetic energy on In and 18% on O (13% on O2).", "A separate calculation of its harmonic spectrum, by frozen waves, found no imaginary mode at its own wavevectors.", "The remaining notes are on the crystal's structure and ground state.", "Another structure of this formula, one from the Materials Project in space group P6_3/mmc, lies 15 meV per atom below the crystal."]}, "run_times": {"this_property": ["Drawing of randomly displaced supercells: 3 s on 4 vCPUs (Intel Xeon).", "r²SCAN single point, 62 runs: from 8 s (60 atoms, 2×2×2 k-mesh) to 29 s (100 atoms, 2×2×2 k-mesh) on 16 vCPUs (AMD EPYC), summing to 16 min.", "r²SCAN single point, 12 runs: from 23 s (60 atoms, 6 k-points) to 32 s (80 atoms, 4 k-points) on 4 vCPUs (AMD EPYC), summing to 5.6 min.", "r²SCAN DFPT permittivity and Born charges with their ground state (20 atoms, 75 k-points, further k-points of its own for the field's response): 17 s on 16 vCPUs (AMD EPYC).", "phono3py and FourPhonon, phonon Boltzmann transport with three-phonon scattering and randomly sampled four-phonon processes, after a fit of force constants to given forces (20 atoms, 315 three-phonon q-points): 5.2 min on 16 vCPUs (AMD EPYC).", "Together these used 6.0 vCPU-hours."]}}